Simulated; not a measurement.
{"formula": "CuMn2(PO4)3", "space_group": "P-1", "property": "magnetic ground state among collinear orders", "method": {"name": "r²SCAN+U (U = 3 eV on Cu and 1.7 eV on Mn)", "program": "dft", "known_error": "On oxides and halides with a U in our tests, it told rightly whether a magnet has a net moment or is an antiferromagnet in 158 of 184, missed measured ordered moments by 0.3 μB on average, and gave an order to 10 of 11 that really have none. Its competing phases and elements may have used any of our builds. Put on one zero, their energies agreed within 0.13 meV per atom in nine of ten, but about one magnetic run in fifty ended in another state."}, "notes": ["The moments are spins alone, and a site's is that within a sphere whose radius is about 0.4 of its atom's shortest bond.", "A label such as Cu1 counts that element's sites, in the structure's order.", "In our tests on ten oxides and oxychlorides of divalent Cu, the gap in r²SCAN with a U missed measured ones by 0.4 eV on average, and was from 1.0 too narrow to 0.4 too wide.", "Where Cu is beyond divalent, the gap and the moments can be false: r²SCAN with a U gave both to LaCuO₃, whose films are paramagnetic metals (Wang et al., arXiv:2504.07369, 2025)."], "caution": "Some of these results are doubtful; see the notes after them.", "values": {"magnetic_order": "antiferromagnetic", "kind_of_order_is_decided_in_this_method": false, "net_moment_μB_per_formula_unit": 0.0, "site_moments_μB": {"Cu1": [0.74, -0.74], "Cu2": [0.79, -0.79], "Mn1": [3.29, -3.29], "Mn2": [2.52, -2.52], "O1": [0.03, -0.03], "O7": [0.02, -0.02], "O8": [0.04, -0.04, 0.0], "O9": [0.03, -0.03]}, "list_of_orders": [{"order": "the ground state's order (spins opposed in none of the Cu1–Mn2 pairs at 2.96 Å, half of the Cu2–Mn1 pairs at 3.01 Å, all of the Mn1–Mn2 pairs at 4.36 Å and half of the Cu2–Mn2 pairs at 4.79 Å)", "energy_meV_per_magnetic_atom": -3.2}, {"order": "spins opposed in half of the Cu1–Mn2 pairs at 2.96 Å, all of the Cu2–Mn1 pairs at 3.01 Å, all of the Mn1–Mn2 pairs at 4.36 Å and all of the Cu2–Mn2 pairs at 4.79 Å", "energy_meV_per_magnetic_atom": -3.0}, {"order": "spins opposed in half of the Cu1–Mn2 pairs at 2.96 Å, half of the Cu2–Mn1 pairs at 3.01 Å, all of the Mn1–Mn2 pairs at 4.36 Å and half of the Cu2–Mn2 pairs at 4.79 Å", "energy_meV_per_magnetic_atom": -2.6}, {"order": "Cu opposed to Mn (spins opposed in all of the Cu1–Mn2 pairs at 2.96 Å, all of the Cu2–Mn1 pairs at 3.01 Å, none of the Mn1–Mn2 pairs at 4.36 Å and all of the Cu2–Mn2 pairs at 4.79 Å)", "energy_meV_per_magnetic_atom": -2.0}, {"order": "parallel spins", "energy_meV_per_magnetic_atom": 0}]}, "structure": {"cell": {"a": 8.083, "b": 8.365, "c": 8.352, "alpha": 60.44, "beta": 87.54, "gamma": 61.2}, "sites": [["Cu", "1a", 0, 0, 0], ["Cu", "1f", 0.5, 0, 0.5], ["Mn", "2i", 0.0627, 0.2928, 0.3531], ["Mn", "2i", 0.4302, 0.7167, 0.139], ["P", "2i", 0.2434, 0.199, 0.0471], ["P", "2i", 0.273, 0.4698, 0.4751], ["P", "2i", 0.2591, 0.7715, 0.7619], ["O", "2i", 0.0717, 0.3968, 0.8855], ["O", "2i", 0.092, 0.6339, 0.4924], ["O", "2i", 0.0539, 0.8372, 0.689], ["O", "2i", 0.2235, 0.0008, 0.0911], ["O", "2i", 0.2363, 0.8295, 0.9189], ["O", "2i", 0.2877, 0.5984, 0.2709], ["O", "2i", 0.257, 0.1932, 0.2338], ["O", "2i", 0.2623, 0.2853, 0.486], ["O", "2i", 0.331, 0.8957, 0.6067], ["O", "2i", 0.4443, 0.1534, 0.013], ["O", "2i", 0.454, 0.3514, 0.6323], ["O", "2i", 0.3943, 0.5255, 0.862]], "relaxed_in": "r²SCAN+U (U = 3 eV on Cu and 1.7 eV on Mn)", "starting_structure": "a calculated one from the Materials Project"}, "ground_state": {"method": "r²SCAN+U", "program": "dft", "energy_above_hull_meV_per_atom": 50}, "notes_on_the_results": {"notes": ["By their coarse meshes of k-points, the list's energies can be several meV off.", "The crystal's relaxation moved far from the starting structure.", "The magnetic order is undecided, since the lowest states are too close to rank with confidence. One of them has a net moment of 1.0 μB per formula unit, and the values are for another. Spins are parallel out to 2.96 Å, and opposed in half of the Cu2–Mn1 pairs at 3.01 Å and in all of the Mn1–Mn2 pairs at 4.36 Å.", "This is the lowest state found from 62 collinear starts. The list's distances and energies, per Cu or Mn atom, are from rougher runs with fewer k-points, on the structure relaxed from parallel spins. With the full k-points, and relaxed only where that promised a gain, this state lies 3.2 meV per Cu or Mn atom below parallel spins. Relaxing this order promised next to no gain, so its structure is the one to which the parallel start relaxed. In the rougher runs, an opposed order at −1.8 meV per Cu or Mn atom has a gap in r²SCAN+U that is 0.19 eV wider than parallel spins'. The list leaves out further states, from −2.0 up.", "The electrons with a U may settle in several states, and this is the lowest that a search found in this cell."]}}